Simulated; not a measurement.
{"formula": "Ti2N", "space_group": "R-3m", "property": "electric field gradients and quadrupole couplings", "method": {"name": "r²SCAN", "program": "dft", "known_error": "In our tests on 74 crystals, none a known magnet or with a U, 83 quadrupole couplings lay typically 10% from the measured ones, but small ones can be far off, and in four salts with nearly degenerate d orbitals Fe's Mössbauer splittings were mostly 1.6 to 3 times too large."}, "notes": ["The gradients are for atoms at rest. Vzz is the tensor's principal value of largest size. A coupling is the size of eQVzz/h, for the isotope's tabulated quadrupole moment Q (Stone, IAEA, INDC(NDS)-0833, 2021).", "The gradients are those of the magnetic state, whose order, uneven filling of the orbitals or slight distortion can give a site a gradient or an asymmetry that the structure's symmetry forbids. Where it makes a site's atoms differ, the largest is given. An NQR line leaves out the hyperfine field of that order, which would split it."], "caution": "Some of these results are doubtful; see the notes after them.", "structure": {"cell": {"a": 3.004, "c": 14.359}, "sites": [["Ti", "6c", 0, 0, 0.2543], ["N", "3a", 0, 0, 0]], "relaxed_in": "r²SCAN", "starting_structure": "a calculated one from the Alexandria database"}, "values": {"sites": {"Ti": {"Vzz_1e21_V_per_m2": -0.6, "asymmetry": 0.0, "isotope": "49Ti", "quadrupole_coupling_size_MHz": 3.56, "highest_NQR_line_MHz": 0.762}, "N": {"Vzz_1e21_V_per_m2": 0.56, "asymmetry": 0.0, "Vzz_axis": "along c", "isotope": "14N", "quadrupole_coupling_size_MHz": 0.275, "highest_NQR_line_MHz": 0.206}}}, "ground_state": {"method": "r²SCAN", "program": "dft", "energy_above_hull_meV_per_atom": 77, "magnetic_order": "antiferromagnetic"}, "notes_on_the_results": {"notes": ["By Löwdin's projections, N's p orbital along the axis of Vzz holds 1.41 electrons, and the two across it 1.42 each on average. These counts move charge from anions to cations, so they compare only between sites with like neighbours, and to about 0.03 electron. In our tests an imbalance of under 0.2 electron followed the gradient poorly.", "At Ti, a coarser mesh of k-points may change the gradient by up to a quarter, or by 0.04 × 10²¹ V/m² where it is small.", "The remaining notes are on the crystal's structure and ground state.", "The crystal lies 77 meV per atom above another structure of this formula, a measured one (COD 1100031) in space group P4_2/mnm.", "DFT often gives a metal weak moments that the real one lacks, so this one's may not be real."]}, "run_times": {"this_property": ["r²SCAN single point with electric field gradients, 2 runs (6 atoms, spin-polarised): 6 s (2,646 k-points) and 21 s (5,488 k-points) on 16 vCPUs (AMD EPYC).", "r²SCAN single point (6 atoms, 3,456 k-points, spin-polarised): 11 s on 16 vCPUs (AMD EPYC).", "Together these used 10 vCPU-minutes."]}}